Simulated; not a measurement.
{"formula": "Cu3NbS4", "space_group": "P-43m", "property": "relaxed structure and ground state", "method": {"name": "PBEsol", "program": "dft", "in_general": "The crystal is relaxed with density functional theory in a plane-wave PAW code, using PBEsol, a GGA functional, with spin. DFT starts from a learned potential's guess (PET-MAD or PET-OMat) where that lies near the starting structure, and from the starting structure too where the guess goes far. A few collinear magnetic orders are tried wherever a moment survives, and the relaxation keeps the starting symmetry unless such an order lowers it. All this is at 0 K, for perfectly ordered crystals, without zero-point energy, spin–orbit coupling, a Hubbard U or long-range dispersion forces."}, "values": {"volume_Å3_per_atom": 19.93, "density_g_per_cm3": 4.29, "formation_energy_eV_per_atom": -0.616, "band_gap_eV": 1.64, "least_direct_gap_eV": 2.09, "magnetic_order": "none"}, "structure": {"cell": {"a": 5.422}, "sites": [["Cu", "3c", 0, 0.5, 0.5], ["Nb", "1b", 0.5, 0.5, 0.5], ["S", "4e", 0.2546, 0.2546, 0.2546]], "relaxed_in": "PBEsol", "starting_structure": "a measured one from the Crystallography Open Database", "before_relaxation": {"space_group": "P-43m", "cell": {"a": 5.5}, "sites": [["Cu", "3c", 0, 0.5, 0.5], ["Nb", "1b", 0.5, 0.5, 0.5], ["S", "4e", 0.2574, 0.2574, 0.2574]]}}, "measured": ["Measured at 294 K: a = 5.500 Å (Kars et al., Acta Crystallographica E, 2005; COD 2206580). The relaxed volume is 4.2% smaller. In the measured cell, the relaxed fractional coordinates put every atom within 0.03 Å of its measured place."], "notes_on_the_results": {"notes": ["Relaxed Cu₃NbS₄: space group P-43m, 8 atoms in the primitive cell, 19.93 Å³ per atom, 4.29 g/cm³", "Neighbours: Cu has 4 S at 2.33 Å and 2 Nb at 2.71 Å [CuS₄ tetrahedron]. Nb has 4 S at 2.31 Å and 6 Cu at 2.71 Å [NbS₄ tetrahedron]. S has 1 Nb at 2.31 Å and 3 Cu at 2.33 Å. The shortest Cu–Cu distance is 3.83 Å.", "Formation energy: −0.616 eV per atom, from fcc Cu (space group Fm-3m), bcc Nb (space group Im-3m) and orthorhombic S₈ (space group Fddd).", "Magnetism: no moments survive from a start with parallel spins.", "Band gap (PBEsol): 1.64 eV, indirect, from R to X. The least direct gap is 2.09 eV, at X."]}, "run_times": {"this_calculation": ["PBEsol single point, 2 runs (8 atoms): 5 s (256 k-points) and 13 s (54 k-points, spin-polarised) on 4 vCPUs.", "PBEsol relaxation (8 atoms, 54 k-points, 5 steps): 6 s on 4 vCPUs (AMD EPYC).", "PBEsol single point with band energies, 3 runs (8 atoms, 54 k-points): from 6 s (bands at 28 k-points) to 7 s (bands at 36 k-points) on 4 vCPUs (AMD EPYC), summing to 19 s.", "Together these used 2.9 vCPU-minutes."]}}